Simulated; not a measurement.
{"material": "amorphous Si₈₃Mg₁₇ oxynitride with 67% N", "family": "silicate glasses and oxynitrides", "design": {"base": "Si", "second": "Mg", "second_percent": 17, "third": null, "third_percent": 0, "fourth": null, "fourth_percent": 0, "nitrogen": 67}, "nominal_atomic_percent": {"Mg": 7.17, "N": 38.74, "O": 19.08, "Si": 35.01}, "method": "One cell of this glass, which learned potentials quenched from the melt and DFT then relaxed. One cell's values scatter about the glass's. Springs kept the hot anions from pairing. So fast a quench leaves more disorder than a real glass has, and the composition may really crystallise or unmix. VASP then calculated the cells in r²SCAN+rVV10 at one k-point, without spin. A learned potential proposes how the ions follow a strain or a field, and directions in which it slides are pinned. That can leave one cell's modulus a fifth too high. The moduli are Voigt's averages, an upper bound. Neighbours are counted within 1.32 times the cation's usual distance to its three nearest anions, and their means are over the cations. The mean bond length averages each kind of bond's median. The formation energy is from the elements' crystals and molecules, with no correction. The electrons' responses are plain r²SCAN's. The spectrum is of independent electrons on a finer mesh, with the empty bands raised by HSE06's shift. Tauc's line is fitted where α is 30,000 to 200,000 per cm, and no gap is given where it ends well below the cells' lowest transitions. The index is at 633 nm, from ε∞ in a finite field, with that spectrum's dispersion.", "check_against_measurements": {"summary": "Against measurements on dense films and bulk glasses of oxides and oxynitrides, this method's mean error, and its root-mean-square error in a change, were: density 1% low and 5% (45 cases); Young's modulus 18% low and 21% (29 cases); index 1% high and 3% (34 cases); dielectric constant κ 3% low and 37% (76 cases); Tauc gap 13% low and 23% (31 cases, and 1 with no value). Over amorphous materials of all sorts, they were 1% high and 2% for 50 bond lengths, and 1% high and 13% for 53 coordination numbers. No formation energy or thermal conductivity was compared.", "properties": {"density": {"bar": "met", "least_change_taken_as_resolved": "12%"}, "Young's modulus": {"bar": "missed, with an error in a change of 21% (23% among films), against a bar of 11% and 64% for predicting no change", "least_change_taken_as_resolved": "26%"}, "refractive index": {"bar": "missed, with an error in a change of 4.1% among films, against a bar of 3.5% and 19% for predicting no change", "least_change_taken_as_resolved": "7%"}, "dielectric constant κ": {"bar": "missed, with an error in a change of 37% (45% among films), against a bar of 15% and 90% for predicting no change", "least_change_taken_as_resolved": "45%"}, "Tauc gap": {"bar": "missed, with an error in a change of 23%, against a bar of 9% and 39% for predicting no change", "least_change_taken_as_resolved": "26%"}, "mean bond length": {"bar": "missed, with an error in a change of 2.7% among films, against a bar of 2% and 22% for predicting no change", "least_change_taken_as_resolved": "4%"}, "mean coordination number": {"bar": "missed, with an error in a change of 13% (15% among films), against a bar of 10% and 69% for predicting no change", "least_change_taken_as_resolved": "17%"}}}, "atoms_in_the_cell": {"Mg": 7, "N": 38, "O": 18, "Si": 34}, "density_g_per_cm3": 2.834, "youngs_modulus_gpa": 174.887, "mean_coordination": 4.049, "mean_bond_length_angstrom": 1.783, "formation_energy_ev_per_atom": -1.648, "static_dielectric_constant": 7.396, "refractive_index": 1.855, "tauc_gap_ev": 4.961, "bulk_modulus_gpa": 126.966, "shear_modulus_gpa": 68.83, "electronic_dielectric_constant": 3.359, "hse06_gap_between_levels_at_gamma_ev": 4.271, "failures": [], "structure_from_the_learned_potential": {"cubic_cell_side_angstrom": 10.456, "positions_angstrom": {"Mg": [[2.834, 7.047, 9.075], [3.267, 2.472, 9.434], [5.771, 1.084, 7.005], [2.345, 2.378, 2.153], [6.265, 6.302, 3.876], [0.367, 8.0, 0.512], [4.41, 0.804, 4.025]], "N": [[6.253, 7.396, 2.239], [1.85, 0.509, 7.595], [7.396, 9.619, 5.996], [9.646, 0.116, 6.62], [6.102, 4.829, 0.613], [9.926, 9.267, 4.347], [8.645, 0.942, 0.293], [7.483, 6.697, 7.469], [2.278, 8.606, 5.829], [0.295, 2.16, 1.906], [8.428, 6.335, 4.674], [8.473, 4.936, 9.587], [2.998, 6.016, 5.062], [5.061, 4.59, 3.851], [9.866, 4.656, 3.351], [0.114, 9.72, 1.554], [5.771, 2.027, 5.044], [5.866, 10.173, 1.123], [3.375, 0.538, 9.907], [9.781, 6.929, 9.407], [7.499, 3.69, 4.432], [9.372, 4.74, 6.376], [9.649, 2.278, 8.245], [4.584, 10.001, 6.35], [7.935, 9.725, 2.47], [0.283, 4.733, 0.798], [0.782, 4.664, 8.485], [4.401, 6.533, 0.391], [2.348, 5.219, 2.772], [0.715, 2.636, 6.279], [10.143, 7.608, 6.702], [5.454, 7.423, 5.48], [3.101, 3.864, 0.645], [1.936, 6.728, 0.567], [1.356, 8.705, 9.04], [0.66, 7.043, 4.15], [4.207, 6.928, 7.588], [5.702, 4.667, 6.585]], "O": [[3.116, 7.719, 2.911], [8.949, 9.076, 8.612], [3.214, 3.503, 6.637], [4.23, 4.566, 8.938], [3.668, 0.916, 2.19], [6.999, 7.25, 10.075], [2.681, 3.172, 4.189], [7.422, 0.688, 8.218], [3.553, 8.963, 0.847], [2.704, 1.001, 5.249], [8.4, 3.587, 1.412], [4.847, 2.336, 8.089], [0.754, 0.806, 9.964], [9.418, 7.427, 2.228], [5.622, 9.571, 3.865], [8.492, 1.213, 4.424], [6.886, 1.757, 2.455], [7.124, 2.727, 9.665]], "Si": [[7.188, 2.069, 4.013], [8.28, 9.968, 7.461], [2.286, 2.575, 5.675], [3.281, 7.472, 1.291], [9.717, 6.384, 3.458], [8.084, 6.535, 9.12], [8.327, 1.715, 9.232], [6.073, 6.594, 0.791], [6.354, 9.047, 2.399], [7.502, 4.006, 0.143], [1.922, 5.095, 1.12], [4.57, 3.809, 7.533], [7.383, 0.559, 1.423], [3.426, 4.674, 4.007], [5.893, 3.786, 5.061], [5.774, 9.126, 5.493], [10.331, 0.812, 0.909], [10.358, 3.752, 7.413], [8.847, 10.287, 5.146], [10.347, 8.161, 8.35], [4.139, 0.022, 0.869], [8.861, 6.428, 6.384], [0.56, 8.255, 5.335], [2.19, 6.633, 3.691], [9.956, 3.66, 1.893], [0.262, 1.273, 7.242], [2.874, 10.179, 6.36], [10.209, 5.202, 9.68], [1.929, 10.352, 9.24], [4.443, 4.804, 0.114], [5.768, 6.439, 6.951], [8.861, 4.553, 4.748], [3.61, 7.285, 6.026], [9.505, 9.094, 2.648]]}}, "structure_relaxed_by_dft": {"cubic_cell_side_angstrom": 10.446, "positions_angstrom": {"Mg": [[2.838, 7.064, 9.083], [3.242, 2.492, 9.419], [5.756, 1.088, 6.999], [2.345, 2.364, 2.136], [6.261, 6.29, 3.885], [0.364, 7.986, 0.502], [4.404, 0.812, 4.016]], "N": [[6.237, 7.384, 2.252], [1.852, 0.515, 7.582], [7.397, 9.593, 5.986], [9.635, 0.119, 6.608], [6.092, 4.821, 0.613], [9.923, 9.251, 4.332], [8.636, 0.941, 0.288], [7.473, 6.704, 7.472], [2.281, 8.596, 5.818], [0.295, 2.157, 1.896], [8.414, 6.327, 4.668], [8.46, 4.933, 9.588], [3.001, 6.008, 5.059], [5.067, 4.582, 3.848], [9.851, 4.651, 3.346], [0.13, 9.712, 1.539], [5.762, 2.016, 5.042], [5.86, 10.161, 1.119], [3.365, 0.556, 9.903], [9.775, 6.92, 9.386], [7.502, 3.67, 4.452], [9.366, 4.753, 6.379], [9.619, 2.281, 8.222], [4.581, 9.984, 6.346], [7.931, 9.7, 2.455], [0.279, 4.728, 0.799], [0.796, 4.64, 8.488], [4.393, 6.527, 0.403], [2.351, 5.218, 2.771], [0.709, 2.636, 6.26], [10.135, 7.609, 6.694], [5.447, 7.408, 5.48], [3.091, 3.858, 0.647], [1.93, 6.724, 0.567], [1.359, 8.706, 9.034], [0.657, 7.023, 4.158], [4.206, 6.919, 7.589], [5.7, 4.657, 6.59]], "O": [[3.097, 7.726, 2.91], [8.948, 9.081, 8.612], [3.213, 3.503, 6.614], [4.218, 4.561, 8.932], [3.667, 0.915, 2.193], [6.99, 7.244, 10.076], [2.693, 3.159, 4.169], [7.401, 0.684, 8.207], [3.553, 8.959, 0.841], [2.703, 0.994, 5.238], [8.388, 3.583, 1.416], [4.827, 2.328, 8.08], [0.738, 0.812, 9.932], [9.432, 7.415, 2.211], [5.615, 9.565, 3.865], [8.488, 1.2, 4.403], [6.873, 1.749, 2.453], [7.096, 2.715, 9.661]], "Si": [[7.18, 2.06, 4.013], [8.274, 9.96, 7.452], [2.281, 2.572, 5.656], [3.268, 7.475, 1.291], [9.709, 6.376, 3.451], [8.078, 6.531, 9.119], [8.309, 1.716, 9.221], [6.061, 6.585, 0.8], [6.345, 9.036, 2.397], [7.488, 3.995, 0.146], [1.916, 5.092, 1.121], [4.56, 3.805, 7.525], [7.376, 0.553, 1.418], [3.431, 4.671, 4.003], [5.888, 3.775, 5.066], [5.77, 9.107, 5.492], [10.323, 0.813, 0.899], [10.348, 3.752, 7.404], [8.845, 10.268, 5.133], [10.346, 8.161, 8.339], [4.137, 0.029, 0.864], [8.852, 6.436, 6.383], [0.564, 8.247, 5.327], [2.186, 6.628, 3.695], [9.945, 3.656, 1.892], [0.26, 1.276, 7.233], [2.875, 10.17, 6.359], [10.201, 5.194, 9.67], [1.929, 10.354, 9.23], [4.432, 4.799, 0.121], [5.766, 6.427, 6.952], [8.855, 4.549, 4.75], [3.603, 7.275, 6.028], [9.511, 9.088, 2.634]]}}, "run_times": ["melt and quench on the learned potential PET-MAD-S 1.6, 6 runs (97 to 100 atoms): 3,096 to 3,924 s each on 4 vCPUs (Intel Xeon).", "r²SCAN+rVV10 relaxation in VASP, 6 runs (97 to 100 atoms): 168 to 415 s each on 16 vCPUs (AMD EPYC, Intel Xeon).", "r²SCAN response to a field in VASP, 4 runs (97 to 100 atoms): 415 to 704 s each on 16 vCPUs (AMD EPYC, Intel Xeon).", "r²SCAN+rVV10 force constants in VASP, 4 runs (97 to 100 atoms): 481 to 647 s each on 16 vCPUs (AMD EPYC, Intel Xeon).", "r²SCAN+rVV10 elastic constants in VASP, 6 runs (97 to 100 atoms): 418 to 703 s each on 16 vCPUs (AMD EPYC, Intel Xeon).", "HSE06 levels in VASP, 4 runs (97 to 100 atoms): 70 to 86 s each on 16 vCPUs (AMD EPYC, Intel Xeon).", "r²SCAN optical spectrum in VASP, 4 runs (97 to 100 atoms): 250 to 339 s each on 16 vCPUs (AMD EPYC, Intel Xeon)."]}